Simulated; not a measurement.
{"material": "amorphous SiO₂/largely crystalline HfO₂ with an oxide layer of 50% Pm and 50% Sm, at 10.9×10¹⁴ cations/cm²", "family": "thinner and thicker dipole layers between amorphous silica and largely crystalline hafnia", "design": {"dopant": "Pm", "codopant": "Sm", "share": 50, "cations": 12}, "added_cations_1e14_per_cm2": {"Pm": 5.44, "Sm": 5.44}, "method": "Learned potentials made this structure. NEP89 quenched the two films, and PET-MAD relaxed them, and then, with every mass set to 25 u, melted the middle of the stack at 5000 K, held it at 3200 K for 4.5 ps, cooled it to 1400 K in 9 ps and then to 100 K, and relaxed it. r²SCAN in our DFT code at 500 eV (PAW, Γ point, dipole correction) then relaxed it for up to 12 steps, towards 0.12 eV/Å. Atoms tagged 0 stayed where the potentials put them, and those tagged 2 moved as one body. The undoped stacks' and crystalline oxides' values were calculated beforehand in our DFT code, with the same PAW files. A threshold shift is the vacuum step of a blank, which is the same stack with a layer of HfO₂, less this stack's. The learned potential is poor for open 4f shells, so it melted La in place of Pm, and only the DFT relaxation tells the two apart. There Pm is trivalent, with its 4f electrons held in the core, so their levels are left out of the gap. The learned potential is poor for open 4f shells, so it melted Y in place of Sm, and only the DFT relaxation tells the two apart. There Sm is trivalent, with its 4f electrons held in the core, so their levels are left out of the gap. The blank's layer has as many cations as this one. What HSE06 adds to the blank is taken from a blank with eight. No cell was tested for whether bonds still join the silica to the hafnia.", "check_against_measurements": "At this dose the method failed its check. With La, Al and Y, mean shifts from the blank were 0.37 V off, where predicting no shift gives 0.29, though the three came out in the measured order. From the stack with no layer, which wasn't the check's zero, they were 0.20 V off. The measured values were interpolated or scaled from other doses, and the other elements and quantities are unchecked at this one. No measured shift was compared for Pm. No measured shift was compared for Sm.", "limits": "There is no silicon channel, gate metal or fixed charge, and the layer was put at the interface by hand. The potentials have no explicit long-range electrostatics. PET-MAD's energies favour large dipoles more than r²SCAN's do, so it probably exaggerates differences between layers. The slab's free faces can set its gap. The melt's height is fixed by an assumed volume for each oxide, which the added thickness mostly repeats.", "note": "This is one small glass. Its step scatters from glass to glass by 0.6 to 1.2 V, depending on the layer, so only the mean of many is a prediction. A state's shares are as our DFT code divides it among the atoms, and another division would give other shares.", "caution": "Some of these results are doubtful; see the notes after them.", "zero_of_the_shifts": "The blank only adds HfO₂ to HfO₂, which should shift nothing, yet its vacuum step lies 0.41 ± 0.05 V from that of the stack with no layer, for an unknown cause. So the zero of these shifts is unsure by about that much, and those from the blank were mostly more negative than the measured ones.", "threshold_shift_of_all_cells_V": {"mean": -0.766, "standard_error": 0.071, "cells": 128, "mean_from_the_stack_with_no_layer": -0.356}, "r2SCAN": {"vacuum_step_hafnia_less_silica_eV": -1.047, "slab_gap_eV": 3.911, "highest_filled_state_shares": {"O": 0.94, "Si": 0.0, "Hf": 0.01, "Pm": 0.03, "Sm": 0.02}, "lowest_empty_state_shares": {"O": 0.4, "Si": 0.0, "Hf": 0.6, "Pm": 0.0, "Sm": 0.0}, "threshold_shift_V": -0.67, "largest_force_left_eV_per_angstrom": 0.281, "dopants": {"Pm": {"effective_coordination_number": 5.19, "oxygen_bond_angstrom": 2.365, "share_of_its_oxygens_on_Si": 0.33, "share_of_its_oxygens_on_Hf": 0.54}, "Sm": {"effective_coordination_number": 6.31, "oxygen_bond_angstrom": 2.385, "share_of_its_oxygens_on_Si": 0.34, "share_of_its_oxygens_on_Hf": 0.62}}, "Si_O_Si_bridges": 43, "oxygens_on_one_Si": 10, "O_O_bonds": 0}, "structure_from_the_learned_potentials": {"cell_angstrom": [10.5, 10.5, 30.0], "elements": "O O Si O O O O O O Si Si Si Si O O Si O Si O O O Si Si O O Si O O Si O O O O Si O Si Si O O Si O O O O O O O O Si O O O Si O O O O Si Si Si Si O Si Si O O O O O Si O O Hf O O Hf O Hf Hf O O O Hf Hf O O Hf O Hf O Hf O O O Hf O Hf O O O O O Hf O O O O O O O O O O O O O O O O Hf O O Hf Hf O O O Hf O O Hf Hf O O O Hf O O Hf Hf O Hf Hf Hf O O O O O O Pm Pm O Sm Sm O O O Pm O Pm O O O Sm O O Pm Pm Sm Sm O Sm O", "tags": "110010010100100011101110111010101001111001101001011001010110000100111010212121212121211122222212111112212222111211112111111211222211222212212122111111111111111111111111111111", "positions_angstrom": [[0.471, 3.337, 12.825], [4.391, 8.281, 9.73], [0.344, 5.976, 6.006], [9.718, 9.804, 5.194], [4.6, 1.89, 9.92], [4.152, 6.838, 7.693], [7.251, 0.693, 5.079], [8.406, 2.812, 12.269], [0.529, 8.757, 7.313], [6.764, 10.23, 11.276], [0.458, 9.596, 8.685], [3.5, 6.407, 6.266], [4.661, 4.923, 11.875], [6.832, 5.11, 6.556], [0.654, 3.058, 7.737], [5.507, 4.121, 6.424], [6.799, 10.34, 9.622], [9.436, 8.891, 10.921], [8.001, 5.69, 8.917], [6.113, 8.684, 7.698], [2.131, 2.504, 9.815], [5.287, 3.29, 9.5], [8.08, 6.357, 10.364], [4.323, 5.068, 5.809], [0.457, 7.419, 13.988], [1.916, 9.32, 11.037], [8.175, 5.171, 11.443], [5.189, 3.599, 7.932], [0.727, 2.105, 9.105], [5.562, 2.706, 5.552], [6.726, 7.222, 10.45], [8.28, 10.356, 7.282], [6.818, 3.272, 10.092], [6.818, 10.139, 7.965], [4.544, 0.043, 5.162], [3.201, 1.647, 10.716], [6.917, 8.202, 15.49], [5.578, 9.15, 11.779], [9.533, 9.476, 9.437], [5.759, 1.071, 5.716], [3.595, 9.379, 7.313], [3.364, 1.792, 12.302], [9.915, 0.928, 13.06], [9.48, 6.137, 6.935], [4.54, 4.497, 10.318], [8.721, 3.647, 7.286], [3.735, 7.748, 5.304], [1.517, 8.704, 9.589], [0.486, 8.895, 5.679], [10.211, 2.102, 10.435], [9.335, 7.283, 10.778], [1.92, 6.02, 6.484], [4.563, 8.34, 8.117], [4.573, 8.674, 18.943], [1.916, 9.595, 5.234], [3.44, 4.635, 12.828], [0.292, 7.362, 5.109], [5.31, 7.777, 10.963], [7.343, 3.78, 11.541], [8.717, 0.44, 5.81], [3.476, 9.358, 5.684], [0.119, 4.393, 5.527], [10.071, 3.192, 6.521], [10.003, 2.263, 12.119], [9.642, 1.796, 5.809], [0.574, 0.648, 8.309], [2.65, 8.851, 12.382], [6.039, 4.208, 12.457], [6.315, 7.845, 17.013], [8.234, 5.179, 7.423], [8.181, 9.492, 11.7], [5.866, 0.78, 7.312], [6.562, 6.141, 23.395], [5.743, 3.317, 17.845], [4.813, 7.255, 23.104], [2.969, 7.34, 19.595], [6.561, 4.768, 24.867], [2.739, 1.912, 19.494], [1.315, 3.478, 24.495], [6.842, 1.044, 17.245], [3.064, 4.769, 24.866], [0.927, 3.007, 19.669], [8.314, 8.728, 24.491], [1.373, 9.818, 20.826], [1.316, 9.983, 22.908], [0.965, 8.101, 19.948], [4.825, 1.744, 16.755], [4.745, 1.138, 19.245], [3.062, 6.141, 23.392], [3.063, 10.018, 24.867], [10.063, 0.895, 23.391], [10.063, 4.771, 24.868], [3.063, 2.328, 24.921], [6.563, 7.578, 24.92], [1.394, 4.635, 20.752], [1.315, 4.732, 22.911], [8.16, 4.842, 20.656], [8.39, 3.399, 19.273], [6.497, 8.859, 20.818], [7.58, 6.806, 14.983], [3.193, 8.755, 21.046], [8.311, 4.733, 22.912], [8.314, 3.477, 24.494], [8.06, 3.643, 15.304], [10.063, 2.33, 24.919], [3.062, 7.577, 24.917], [4.813, 2.006, 23.104], [10.063, 7.58, 24.919], [10.079, 0.199, 21.28], [2.776, 8.79, 15.102], [10.061, 5.448, 21.206], [8.312, 9.982, 22.907], [10.404, 9.087, 17.029], [8.508, 8.824, 18.995], [1.629, 0.252, 19.063], [3.021, 5.983, 21.286], [8.313, 7.257, 23.103], [9.977, 1.165, 16.702], [6.54, 6.039, 21.227], [4.208, 8.353, 16.675], [4.613, 5.981, 19.15], [8.315, 6.106, 19.138], [8.705, 10.252, 17.398], [6.563, 0.892, 23.394], [3.011, 0.746, 21.249], [3.281, 3.541, 20.565], [10.062, 10.021, 24.86], [1.314, 8.728, 24.491], [4.813, 9.979, 22.91], [1.315, 2.009, 23.104], [8.209, 10.045, 20.707], [6.728, 2.079, 19.213], [4.814, 4.73, 22.909], [6.564, 2.328, 24.92], [6.564, 10.019, 24.866], [4.814, 8.725, 24.493], [4.202, 6.358, 15.833], [8.313, 2.009, 23.103], [3.063, 0.892, 23.395], [4.83, 4.803, 20.789], [1.313, 7.258, 23.102], [4.798, 9.985, 20.632], [10.062, 6.143, 23.395], [4.814, 3.477, 24.493], [7.955, 9.488, 15.582], [4.677, 6.602, 11.895], [6.615, 0.829, 21.124], [6.352, 3.545, 20.651], [1.579, 5.692, 19.091], [2.742, 2.254, 17.502], [9.941, 3.264, 17.722], [2.791, 4.946, 17.031], [5.504, 8.711, 14.811], [0.699, 9.596, 13.913], [10.226, 7.214, 18.329], [2.636, 0.148, 10.51], [2.064, 0.78, 14.635], [5.397, 1.251, 14.87], [6.196, 4.83, 15.959], [1.664, 4.831, 15.024], [2.716, 6.737, 13.91], [2.569, 7.579, 17.606], [10.2, 5.45, 16.9], [0.336, 9.343, 11.676], [4.134, 10.31, 13.859], [6.5, 0.917, 12.285], [3.93, 10.378, 16.781], [7.638, 1.42, 14.374], [9.78, 5.518, 14.623], [2.416, 2.98, 13.942], [1.668, 0.065, 16.848], [4.221, 3.463, 15.653], [6.552, 7.423, 19.226], [8.414, 0.844, 19.188]]}, "structure_after_r2SCAN": {"cell_angstrom": [10.5, 10.5, 30.0], "elements": "O O Si O O O O O O Si Si Si Si O O Si O Si O O O Si Si O O Si O O Si O O O O Si O Si Si O O Si O O O O O O O O Si O O O Si O O O O Si Si Si Si O Si Si O O O O O Si O O Hf O O Hf O Hf Hf O O O Hf Hf O O Hf O Hf O Hf O O O Hf O Hf O O O O O Hf O O O O O O O O O O O O O O O O Hf O O Hf Hf O O O Hf O O Hf Hf O O O Hf O O Hf Hf O Hf Hf Hf O O O O O O Pm Pm O Sm Sm O O O Pm O Pm O O O Sm O O Pm Pm Sm Sm O Sm O", "tags": "110010010100100011101110111010101001111001101001011001010110000100111010212121212121211122222212111112212222111211112111111211222211222212212122111111111111111111111111111111", "positions_angstrom": [[0.279, 3.532, 12.762], [4.369, 8.336, 9.708], [0.344, 5.976, 6.006], [9.718, 9.804, 5.194], [4.565, 1.822, 9.818], [4.152, 6.838, 7.693], [7.251, 0.693, 5.079], [8.294, 3.034, 12.187], [0.529, 8.757, 7.313], [6.865, 10.241, 11.227], [0.458, 9.596, 8.685], [3.5, 6.407, 6.266], [4.501, 4.999, 11.824], [6.832, 5.11, 6.556], [0.654, 3.058, 7.737], [5.507, 4.121, 6.424], [6.888, 10.355, 9.588], [9.499, 8.837, 10.916], [8.021, 5.648, 8.929], [6.113, 8.684, 7.698], [2.093, 2.346, 9.793], [5.19, 3.284, 9.496], [8.027, 6.451, 10.307], [4.323, 5.068, 5.809], [0.234, 7.447, 13.894], [1.963, 9.198, 11.088], [7.863, 5.392, 11.497], [5.189, 3.599, 7.932], [0.674, 2.104, 9.081], [5.562, 2.706, 5.552], [6.784, 7.462, 10.219], [8.28, 10.356, 7.282], [6.698, 3.389, 10.102], [6.818, 10.139, 7.965], [4.544, 0.043, 5.162], [3.219, 1.661, 10.725], [6.962, 8.44, 15.036], [5.627, 9.223, 11.706], [9.553, 9.449, 9.444], [5.759, 1.071, 5.716], [3.595, 9.379, 7.313], [3.462, 2.162, 12.213], [9.675, 1.092, 12.861], [9.48, 6.137, 6.935], [4.346, 4.429, 10.31], [8.721, 3.647, 7.286], [3.735, 7.748, 5.304], [1.62, 8.866, 9.547], [0.486, 8.895, 5.679], [10.12, 2.264, 10.351], [9.384, 7.236, 10.716], [1.92, 6.02, 6.484], [4.563, 8.34, 8.117], [4.579, 9.004, 18.56], [1.916, 9.595, 5.234], [3.216, 4.954, 12.735], [0.292, 7.362, 5.109], [5.358, 7.85, 10.891], [7.151, 3.938, 11.547], [8.717, 0.44, 5.81], [3.476, 9.358, 5.684], [0.119, 4.393, 5.527], [10.071, 3.192, 6.521], [9.847, 2.449, 12.006], [9.642, 1.796, 5.809], [0.574, 0.648, 8.309], [2.795, 8.312, 12.085], [5.833, 4.226, 12.502], [6.59, 8.516, 16.663], [8.234, 5.179, 7.423], [8.244, 9.427, 11.718], [5.866, 0.78, 7.312], [6.521, 6.491, 22.951], [5.785, 3.608, 17.338], [4.772, 7.605, 22.66], [2.92, 7.726, 19.171], [6.52, 5.118, 24.423], [2.701, 2.209, 19.035], [1.274, 3.828, 24.051], [6.816, 1.24, 16.687], [3.023, 5.118, 24.422], [0.922, 3.375, 19.134], [8.272, 9.078, 24.047], [1.31, 10.148, 20.403], [1.275, 10.333, 22.464], [0.913, 8.42, 19.578], [4.835, 1.951, 16.306], [4.724, 1.45, 18.795], [3.021, 6.491, 22.948], [3.021, 10.368, 24.423], [10.022, 1.245, 22.947], [10.022, 5.121, 24.424], [3.022, 2.678, 24.478], [6.522, 7.927, 24.476], [1.365, 4.989, 20.264], [1.273, 5.082, 22.467], [8.128, 5.115, 20.236], [8.408, 3.617, 18.957], [6.472, 9.239, 20.461], [7.518, 6.958, 14.686], [3.149, 9.123, 20.624], [8.27, 5.083, 22.468], [8.272, 3.827, 24.05], [7.992, 3.799, 14.932], [10.022, 2.679, 24.475], [3.021, 7.927, 24.473], [4.772, 2.356, 22.66], [10.022, 7.93, 24.475], [10.036, 0.603, 20.843], [2.872, 8.896, 14.843], [10.044, 5.777, 20.726], [8.27, 10.332, 22.463], [10.172, 9.176, 16.452], [8.556, 9.116, 18.698], [1.499, 0.622, 18.66], [2.965, 6.32, 20.853], [8.271, 7.607, 22.659], [9.718, 1.257, 16.18], [6.496, 6.347, 20.812], [4.307, 8.591, 16.312], [4.522, 6.311, 18.709], [8.256, 6.334, 18.733], [8.479, 10.404, 16.981], [6.522, 1.242, 22.95], [2.97, 1.108, 20.803], [3.257, 3.902, 19.993], [10.021, 10.371, 24.416], [1.273, 9.078, 24.047], [4.772, 10.329, 22.466], [1.273, 2.359, 22.66], [8.185, 10.407, 20.286], [6.678, 2.432, 18.792], [4.773, 5.08, 22.465], [6.523, 2.677, 24.476], [6.522, 10.368, 24.422], [4.772, 9.075, 24.049], [4.263, 6.553, 15.723], [8.272, 2.358, 22.659], [3.022, 1.242, 22.951], [4.772, 5.168, 20.364], [1.272, 7.607, 22.658], [4.775, 10.33, 20.212], [10.021, 6.493, 22.951], [4.773, 3.826, 24.049], [8.03, 9.722, 14.854], [4.912, 6.587, 11.769], [6.584, 1.208, 20.696], [6.264, 3.887, 20.16], [1.625, 6.041, 18.596], [2.783, 2.533, 17.051], [9.856, 3.279, 17.344], [3.006, 5.005, 16.842], [5.492, 8.838, 14.461], [-0.179, 9.683, 14.033], [10.177, 7.346, 17.899], [2.772, 0.109, 11.035], [1.794, 0.788, 14.336], [5.3, 1.471, 14.453], [6.133, 4.971, 15.328], [1.573, 4.989, 15.063], [2.457, 6.893, 13.884], [2.461, 8.246, 17.27], [9.901, 5.4, 16.636], [0.384, 9.288, 11.692], [4.004, 10.406, 13.459], [6.623, 1.002, 12.114], [3.998, 10.606, 16.358], [7.563, 1.63, 14.163], [9.723, 5.465, 14.418], [2.296, 3.091, 13.892], [1.708, -0.04, 16.471], [4.208, 3.707, 15.252], [6.549, 7.745, 18.853], [8.303, 1.118, 18.68]]}, "notes_on_the_results": {"known_limit": "Where our DFT code holds a lanthanide's 4f shell in the core, it uses pslibrary's PAW files with an added f projector. That projector was set by agreement with VASP, so a repeat in VASP isn't wholly independent. "}, "run_times": ["melt and quench of 2 cells with the learned potential PET-MAD, 64 runs (174 atoms): 3,325 to 5,804 s each on 4 vCPUs (AMD EPYC, Intel Xeon).", "r²SCAN relaxation in our DFT code, 128 runs (174 atoms): 193 to 1,130 s each on 16 vCPUs (AMD EPYC, Intel Xeon).", "HSE06 single point in our DFT code, 4 runs (174 atoms): 570 to 1,102 s each on 16 vCPUs (AMD EPYC, Intel Xeon)."]}